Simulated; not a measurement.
{"formula": "BaScBS4", "space_group": "P2_1/m", "property": "band gap", "method": {"name": "HSE06, without phonons or spin–orbit coupling, but for the values that name the coupling", "program": "dft", "known_error": "In our tests on 150 semiconductors to which it gave 1 to 4 eV, HSE06 missed the measured gap by 0.3 eV on average, and was up to about 1 eV too narrow in ionic ones."}, "notes": ["HSE06's band edges were sought on its k-mesh, at points where the ground state's bands lie at or near their edges, and where its own levels pointed to a narrower gap. So a place that symmetry doesn't fix is usually taken from those bands, and is only rough.", "Coordinates of k are in the reciprocal axes of the conventional cell."], "values": {"band_gap_eV": 2.39, "gap_type": "indirect", "valence_top_at": "Γ", "conduction_bottom_at": "near k = (0.4, 0, −0.07)", "least_direct_gap_eV": 2.54, "least_direct_gap_at": "near k = (0.31, 0, −0.09)", "band_gap_with_spin_orbit_eV": 2.39}, "structure": {"cell": {"a": 5.956, "b": 6.379, "c": 8.199, "beta": 108.58}, "sites": [["Ba", "2e", 0.231, 0.25, 0.4304], ["Sc", "2e", 0.2708, 0.25, 0.9481], ["B", "2e", 0.7139, 0.25, 0.8279], ["S", "2e", 0.8978, 0.25, 0.6677], ["S", "2e", 0.9214, 0.25, 0.0593], ["S", "4f", 0.4953, 0.5096, 0.2091]], "relaxed_in": "r²SCAN", "starting_structure": "a calculated one from the Alexandria database"}, "ground_state": {"method": "r²SCAN", "program": "dft", "energy_above_hull_meV_per_atom": 73, "band_gap_eV": 1.75, "magnetic_order": "none"}, "notes_on_the_results": {"notes": ["Spin–orbit coupling doesn't change the gap in r²SCAN on this structure, and so is taken not to change HSE06's."]}, "run_times": {"this_property": ["HSE06 single point with band energies (14 atoms, 30 k-points, bands at 6 k-points): 20 s on 16 vCPUs (AMD EPYC).", "r²SCAN+SOC single point with band energies (14 atoms, 30 k-points, with a search for the band edges over many further k-points): 17 s on 16 vCPUs (AMD EPYC).", "Together these used 9.9 vCPU-minutes.", "Of these, the runs added for a study of the band edges with spin–orbit coupling (methods run: r²SCAN+SOC) used 4.5 vCPU-minutes.", "A calculation may also rest on runs that weren't added for it."]}}